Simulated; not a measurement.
{"formula": "YBi2InO6", "space_group": "P2_1/c", "property": "band gap", "method": {"name": "HSE06, without phonons or spin–orbit coupling, but for the values that name the coupling", "program": "dft", "known_error": "In our tests on 56 compounds of Tl, Pb or Bi, HSE06 without spin–orbit coupling missed the measured gap by 0.5 eV on average, and was usually too wide."}, "notes": ["HSE06's band edges were sought on its k-mesh, at points where the ground state's bands lie at or near their edges, and where its own levels pointed to a narrower gap. So a place that symmetry doesn't fix is usually taken from those bands, and is only rough.", "The change that spin–orbit coupling makes to the gap is from HSE06 made self-consistent with it.", "In our tests on 16 gaps under 4 eV, HSE06 with the coupling was 0.2 eV narrower than measured on average, and it can be 1 eV narrower in an ionic crystal.", "Coordinates of k are in the reciprocal axes of the conventional cell."], "values": {"band_gap_eV": 4.01, "gap_type": "indirect", "valence_top_at": "near k = (0.33, 0, 0)", "conduction_bottom_at": "Γ", "least_direct_gap_eV": 4.05, "least_direct_gap_at": "Γ", "band_gap_with_spin_orbit_eV": 3.61, "least_direct_gap_with_spin_orbit_eV": 3.65}, "structure": {"cell": {"a": 5.666, "b": 6.14, "c": 10.007, "beta": 124.36}, "sites": [["Y", "2a", 0, 0, 0], ["Bi", "4e", 0.2351, 0.0351, 0.7475], ["In", "2d", 0.5, 0, 0.5], ["O", "4e", 0.1117, 0.1774, 0.4399], ["O", "4e", 0.2729, 0.6872, 0.4354], ["O", "4e", 0.3957, 0.0491, 0.2554]], "relaxed_in": "r²SCAN", "starting_structure": "a calculated one from the Alexandria database"}, "ground_state": {"method": "r²SCAN", "program": "dft", "energy_above_hull_meV_per_atom": 57, "band_gap_eV": 3.35, "band_gap_with_spin_orbit_eV": 2.96, "magnetic_order": "none"}, "run_times": {"this_property": ["HSE06 single point with band energies, 2 runs (20 atoms): 27 s (18 k-points, bands at 2 k-points) and 33 s (24 k-points, bands at 7 k-points) on 16 vCPUs (AMD EPYC).", "HSE06+SOC single point with band energies (20 atoms, 18 k-points, bands at 2 k-points): 1.8 min on 32 vCPUs (AMD EPYC).", "Together these used 73 vCPU-minutes."]}}